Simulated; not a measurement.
{"formula": "Pd12Ga3Al", "space_group": "P4/mmm", "property": "plasma frequency and Fermi velocity", "method": {"name": "r²SCAN", "program": "The DFT code and BoltzTraP2 26.3.1", "known_error": "In our tests on 28 metals, its plasma frequencies missed the measured ones by 13% in the median and were mostly too high, most of all in the magnets Fe and FeSn, at 1.7 and 2.6 times the measured."}, "notes": ["BoltzTraP2 interpolated the bands from 10404 irreducible k-points. The sums over the Fermi surface are at 300 K, without spin–orbit coupling. The plasma frequency is Drude's, unscreened. All electrons are taken to have one mean free path λ, which isn't calculated. Correlations that make electrons heavier are left out."], "values": {"plasma_frequency_eV": 4.59, "rms_fermi_velocity_1e5_m_per_s": 3.85, "resistivity_times_mean_free_path_1e-16_ohm_m2": 10.4, "lowest_plasma_frequency_eV": 4.2, "highest_plasma_frequency_eV": 4.77, "resistivity_times_mean_free_path_along_best_axis_1e-16_ohm_m2": 9.83, "resistivity_times_mean_free_path_along_worst_axis_1e-16_ohm_m2": 11.8}, "structure": {"cell": {"a": 3.88, "c": 15.542}, "sites": [["Pd", "1a", 0, 0, 0], ["Pd", "1b", 0, 0, 0.5], ["Pd", "2g", 0, 0, 0.2509], ["Pd", "4i", 0, 0.5, 0.1253], ["Pd", "4i", 0, 0.5, 0.3763], ["Ga", "1c", 0.5, 0.5, 0], ["Ga", "2h", 0.5, 0.5, 0.2494], ["Al", "1d", 0.5, 0.5, 0.5]], "relaxed_in": "r²SCAN", "starting_structure": "a calculated one from the Alexandria database"}, "ground_state": {"method": "r²SCAN", "program": "dft", "energy_above_hull_meV_per_atom": 60, "magnetic_order": "none"}, "notes_on_the_results": {"notes": ["The plasma frequency is 4.77 eV in the ab plane and 4.20 along c, with a root mean square of 4.59. On their own k-mesh, these sums have 0.80 states per eV and atom at the Fermi level.", "The resistivity times λ is 9.83 × 10⁻¹⁶ Ω m² in the ab plane and 11.8 along c, with a harmonic mean of 10.4."]}, "run_times": {"this_property": ["r²SCAN single point with band energies, 36 runs (16 atoms, 196 k-points): from 8 s (bands at 98 k-points) to 67 s (bands at 612 k-points) on 16 vCPUs, summing to 20 min.", "BoltzTraP2, band interpolation and Boltzmann transport, 5 runs (16 atoms, 14 bands): from 3 s (44 irreducible k-points) to 17 s (1,467 irreducible k-points) on 4 vCPUs (AMD EPYC), summing to 34 s.", "BoltzTraP2, band interpolation and Boltzmann transport, 2 runs (16 atoms, 14 bands): 63 s (3,876 irreducible k-points) and 8.9 min (10,404 irreducible k-points) on 32 vCPUs (AMD EPYC).", "Together these used 11 vCPU-hours."]}}